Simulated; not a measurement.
{"step": "O3* → O2* + O*", "covered_by": "(Cp)*, 3 in the cell, or 1.7 a nm²", "abbreviations": {"Cp": "cyclopentadienyl, C5H5"}, "face": "Rh(211)", "about": "Part of a network of reactions for the thermal atomic layer deposition of Rh on itself. The slab was cut from the crystal at rev-vdW-DF2's lattice (a = 3.811 Å), and is 8.4 Å thick, with its lowest 50% of atoms held. It has (111) terraces three atoms wide, between (100) steps. In rev-vdW-DF2's tests of this slab with Cl, CO and an adatom, a finer k-mesh than the energies' moved an energy of adsorption by up to 0.02 eV (1.3%), a wider cell (where the site was the same) by 0.006 eV (0.4%), and more held layers by 0.03 eV (1.7%), where the percentages are of those energies' mean size. The clean slab has no moment in rev-vdW-DF2, but r²SCAN+rVV10 has a magnetic state that is 2 meV an atom lower, which isn't used.", "method": "Plane-wave PAW DFT in our DFT code. rev-vdW-DF2 made the structures and vibrations, from starts that learned potentials proposed, and r²SCAN+rVV10, optB88-vdW and RPBE are single points on those structures. optB88-vdW is close kin to rev-vdW-DF2, so their agreement shows little. RPBE has no dispersion, so it binds large fragments too weakly, to the slab and to each other. A star marks what is adsorbed. Energies are electronic, with no zero-point energy unless they say so. PET-MAD ran with D3 dispersion. The slab is Rh120, with its lowest 60 atoms held, in a cell of 1.78 nm² by 25 Å, with a dipole correction. Its k-mesh is 2×2 shifted for structures and 2×2 shifted for energies, which are extrapolated from a Gaussian smearing of 0.2 eV. Each energy had a search for lower electronic states. rev-vdW-DF2's also tested for a magnet, and the other methods have spin only where it found one. In a bond or a structure the slab's atoms are marked (s) and the layer's (l), and z is from the slab's highest atom under the layer alone. Atoms count as bonded within 1.22 times the sum of their covalent radii plus 0.1 Å, and hollows of different stacking aren't told apart. Wavenumbers are with the slab held still, so by the reduced mass the stretch of a bond to one of its atoms is too low, by up to about half where that atom is much the lighter. The layer is held still too, so the stretch of a heavy atom's bond to one of its light atoms can be several times too low. The layer's copies are spectators, and whatever the equation names is added to them. Every structure has that same count, which stay whole on the slab but are arranged anew, and its energy is taken against the layer alone, as its own search arranged it, which needn't be the lowest way. What is added can squeeze the spectators into the rest of a small cell, which can cost more than on a wide face at this coverage. Only a metal atom that is added, bare or in a complex, may bond to spectators, and not if one of its ligands is their like. Any other bond to one counts as another species, and so as another step. Whether such a layer would form, or last at a process's temperature, isn't tested here. Each reactant and product is at its lowest found, in a cell of its own with the whole layer. But O3* was sought by landing the free molecule, so a lower form may lie behind a barrier. A path may pass through such a form, and the values still count from the given one.", "the_layer_alone_in_rev-vdW-DF2": {"copies_by_their_bonds": {"C to 1 Rh (×5)": 3}}, "search": "The learned potential PET-MAD began 18 scans and 40 guesses with the bonds half made, tried tops in 64 further arrangements of the spectators, and refined the lowest. Another search began from a low pose of O3* that DFT had relaxed, and DFT also tried pulling that apart. DFT tried only the lowest few paths, and a lower one may exist. Moves between sites, of the spectators too, are taken to be faster than the step.", "known_errors": ["Against 15 barriers of small molecules on Ru, Rh, Ir and NiAl, derived from measurements (three are those of functionals that match molecular beams, one of them RPBE), the mean absolute error was 0.41 eV (46% of the mean size) in rev-vdW-DF2, 0.50 (55%) in r²SCAN+rVV10, 0.35 (39%) in optB88-vdW and 0.16 (18%) in RPBE. On average rev-vdW-DF2 put the 7 from the gas 0.56 eV (77%) too low, the 5 splittings on the surface 0.29 eV (31%) too low and the 3 recombinations 0.28 eV (22%) too high. In rev-vdW-DF2, 29 differences between them of over 0.2 eV (0.87 on average) were 58% off, and 86% had the right sign. So rev-vdW-DF2 missed our pass mark (0.2 eV and 25%, with differences under 50% off and 85% right in sign). RPBE met it. Trends between faces are barely tested. No measured case had a halogen, a precursor or a large ligand, or was on Mo or a silicide.", "That check is of clean faces. Among spectators only two values were checked, water's binding among O on Ru and CO's barrier to burning among O on Rh (with 0.44 of a layer, against the measured 0.5), and the mean absolute error was 0.18 eV (20% of the mean size) in rev-vdW-DF2, 0.33 (37%) in r²SCAN+rVV10, 0.18 (21%) in optB88-vdW and 0.27 (30%) in RPBE. These are too few for a pass.", "A lower arrangement may exist. A fragment that is no step's reactant has seldom had such a start.", "Of 161 random states and tops on covered faces, a search twice as long from another seed found one lower by over 0.1 eV for 29 (18%), by 1.12 eV at most, and only a higher one for 25. It found one for 1 of the 2 that had none.", "In 14 random cases with no spin in the narrower cells, VASP's r²SCAN+rVV10 gave the saddles' heights over their two ends within 0.008 eV of this program's on average (1.0% of their mean size), and 0.04 eV at worst."], "outcome": "In DFT a rough band between a minimum of the reactants and one of the products showed no saddle above both, so the top is the highest minimum on it.", "top_above_the_reactants_eV": {"covered": {"rev-vdW-DF2": 0.0, "r²SCAN+rVV10": 0.0, "optB88-vdW": 0.0, "RPBE": 0.0, "range": "0.00 eV, of values near zero (0.00 eV without RPBE)"}}, "top_above_the_free_molecule_eV": {"covered": {"rev-vdW-DF2": -3.25, "r²SCAN+rVV10": -3.56, "optB88-vdW": -3.35, "RPBE": -2.54, "range": "1.02 eV, 32% of their mean size (0.31 eV without RPBE)", "signs": "agree"}}, "top_above_the_products_eV": {"covered": {"rev-vdW-DF2": 2.86, "r²SCAN+rVV10": 3.02, "optB88-vdW": 2.88, "RPBE": 2.75, "range": "0.27 eV, 9% of their mean size (0.16 eV without RPBE)"}}, "reaction_energy_eV": {"covered": {"rev-vdW-DF2": -2.86, "r²SCAN+rVV10": -3.02, "optB88-vdW": -2.88, "RPBE": -2.75, "range": "0.27 eV, 9% of their mean size (0.16 eV without RPBE)", "signs": "agree"}}, "entrance": "PET-MAD pressed the molecule through the layer onto the slab and lifted it off in several ways, and DFT relaxed only the highest point of the lowest one or two, with the height of its centre held and springs that keep its bonds from stretching far, which can raise it. A point whose layer then moved by over 0.8 Å is passed over, so the easiest way in may be lower. It lay 3.6 Å from the slab, and at -0.61 eV against the free molecule in rev-vdW-DF2. So no clear barrier over the gas was seen, but the potential may hide one further in.", "rates": {"about": "By transition-state theory, at kT/h over the highest in free energy of the top and the two sides, with no tunnelling, diffusion or count of equivalent paths. Where two fragments meet, a constant is per site, and is to be multiplied by both coverages. The adsorbate's atoms vibrate harmonically on a rigid slab, with imaginary modes and those under 50 cm⁻¹ raised to that, which understates the entropy of what is loosely bound. They leave out the layer's own vibrations and the entropy of its arrangements.", "°C": [200, 300, 400], "forward": "In every method its free energy only falls, so it's at the theory's ceiling of kT/h, about 1e13 per s.", "backward": {"rev-vdW-DF2_zero_point_change_to_the_top_eV": -0.04, "rev-vdW-DF2_prefactor_over_the_top_at_300_°C_per_s": "1.6e+14", "log10_rate_constant_per_s": {"rev-vdW-DF2": [-16.0, -10.6, -6.8], "r²SCAN+rVV10": [-17.7, -12.1, -8.0], "optB88-vdW": [-16.2, -10.8, -6.9], "RPBE": [-14.9, -9.7, -6.0], "range": [2.8, 2.4, 2.0], "range_without_RPBE": [1.7, 1.5, 1.2]}}, "from_the_gas": {"about": "Of an ideal gas that is trapped at every collision, and then either leaves or takes this step, on 15 sites a nm². It assumes a free way to where the path begins, which may be a ready hole in the layer, so the real chance may be orders of magnitude lower.", "collisions_per_site_and_s_at_10_Pa": [12000.0, 11000.0, 9800.0], "log10_chance_per_collision_if_the_way_in_is_free": {"rev-vdW-DF2": [0.0, 0.0, 0.0], "r²SCAN+rVV10": [0.0, 0.0, 0.0], "optB88-vdW": [0.0, 0.0, 0.0], "RPBE": [0.0, 0.0, 0.0], "range": [0.0, 0.0, 0.0], "range_without_RPBE": [0.0, 0.0, 0.0]}}}, "in_rev-vdW-DF2": {"apart": {"O3*": "O to 1 Rh (×2)", "O*": "O to 2 Rh", "O2*": "O to 1 Rh (×2)"}, "along_the_path": {"before": {"eV_against_the_top_on_the_structures_mesh": 0.0, "parting_O1–O2_Å": 1.45, "bonded": "O to 1 Rh (×2)"}, "top": {"eV_against_the_top_on_the_structures_mesh": 0.0, "parting_O1–O2_Å": 1.45, "bonded": "O to 1 Rh (×2)"}, "after": {"eV_against_the_top_on_the_structures_mesh": -2.26, "parting_O1–O2_Å": 2.57, "bonded": "O to 2 Rh; O to 1 Rh (×2)"}}, "at_the_top": {"bonds_to_the_slab_Å": {"O1–Rh(s)": [1.92], "O3–Rh(s)": [1.96]}, "own_bonds_Å": {"O1–O2": 1.45, "O2–O3": 1.4}, "bader_charge_e": -0.82, "bader_charges_e": {"O1": -0.41, "O2": -0.01, "O3": -0.4}, "work_function_eV": {"the_layer_alone": 4.18, "with_it": 4.49}, "wavenumbers_cm-1": "37 66 119 145 189 387 459 554 766", "to_the_nearest_spectators_Å": ["O3–H(l) 2.84", "O3–H(l) 2.94", "O1–H(l) 5.31"], "structure_Å": "O1 0.00 0.00 1.93; O2 0.10 -1.29 2.60; O3 0.88 -2.21 1.89; Rh(s) 0.00 0.17 0.02; Rh(s) 0.54 -2.52 -0.01; H(l) 3.70 -1.98 1.63; H(l) -0.71 -4.68 2.06; H(l) 2.57 4.64 1.78"}}, "notes": ["On the clean face's lowest proposed path DFT found no saddle, as it only falls towards the products, so there is no top to compare.", "Some of the clean face's values are from a cell of another width."], "doubts": ["Some of these results are doubtful; see the notes after them."], "notes_on_the_results": {"doubts": ["In rev-vdW-DF2 3 of 4 starts of O3* didn't stay as they were. The lowest of those became O2* + O*, 2.05 eV below the given state, which may be short-lived.", "On PET-MAD 32 of 56 starts of O3* broke up, so it may split where it reaches the slab, as most of those starts put it in a ready hole in the layer. Its state is only the lowest that stayed whole.", "On PET-MAD 7 of 56 starts of O2* broke up, so it may split where it reaches the slab, as most of those starts put it in a ready hole in the layer. Its state is only the lowest that stayed whole."]}, "run_times": ["a search for a fragment's layers with the learned potential PET-MAD (220 atoms): 8,551 s on 16 vCPUs (AMD EPYC).", "anneals by molecular dynamics, and relaxations with a learned potential, and not DFT (150 atoms): 144 s on one shared H100.", "relaxations with a learned potential, and not DFT (150 atoms): 2 s on one shared H100.", "rev-vdW-DF2 relaxation of a slab in our DFT code, 5 runs (150 atoms): 265 to 1,028 s each on 16 vCPUs (AMD EPYC).", "rev-vdW-DF2 single point on a slab in our DFT code, with a search for lower electronic states, 4 runs (150 to 153 atoms): 117 to 742 s each on 16 vCPUs (AMD EPYC, Intel Xeon).", "a search for a fragment's poses with the learned potential PET-MAD (123 atoms): 1,705 s on 16 vCPUs (Intel Xeon).", "a search for a step's saddles with the learned potential PET-MAD, 3 runs (123 to 153 atoms): 1,768 to 3,666 s each on 16 vCPUs (AMD EPYC, Intel Xeon).", "a search for a fragment's poses among spectators with the learned potential PET-MAD (153 atoms): 1,210 s on 16 vCPUs (Intel Xeon).", "rev-vdW-DF2 search for a saddle and its ends in our DFT code, with the learned potential PET-MAD choosing the steps, 3 runs (153 atoms): 3,228 to 9,557 s each on 16 vCPUs (AMD EPYC, Intel Xeon).", "r²SCAN+rVV10 single point on a slab in our DFT code, with a search for lower electronic states, 2 runs (150 to 153 atoms): 302 to 335 s each on 16 vCPUs (AMD EPYC).", "optB88-vdW single point on a slab in our DFT code, with a search for lower electronic states, 2 runs (150 to 153 atoms): 198 to 217 s each on 16 vCPUs (Intel Xeon).", "RPBE single point on a slab in our DFT code, with a search for lower electronic states, 2 runs (150 to 153 atoms): 78 to 123 s each on 16 vCPUs (AMD EPYC, Intel Xeon).", "rev-vdW-DF2 force constants of an adsorbate by finite differences in our DFT code (153 atoms): 1,626 s on 16 vCPUs (Intel Xeon)."]}